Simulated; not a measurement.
{"series": "Gases splitting across Hf–O in amorphous HfSiO₄", "what_changes": "the gas", "about": "These values are gathered from the members' own records, and the series may have further members that aren't given here. A pair of members is compared in the methods that have both. The methods disagree on it if two put it in opposite orders, each by more than any stated margin, and it's otherwise too close to tell if one is within that margin. Signs are counted likewise. A percentage is null where the mean size is within the margin. Agreement between methods doesn't show that they're right.", "quantities": [{"quantity": "the lowest top over the free gas, in eV", "methods_and_checks": ["Plane-wave PAW DFT in VASP 6.6.1, at Γ, in periodic amorphous cells with no surface, which a learned potential quenched or annealed and DFT relaxed. The learned potential PET-MAD searched the bonds, and r²SCAN+rVV10 repeated a few. The other methods are single points at its structures. A molecule H–Y splits across a bond M–X, to give M–Y and X–H. It reacts, with no second one to help it, and energies have no zero-point term. A top is a path's highest saddle, and its barrier counts from the lowest minimum found before it, inside the film. A lowest value is among the few bonds that DFT repeated, and a typical one is a mean over about three near the potential's median. Energies over the free gas include the strain of making room in a cell of fixed volume, which a surface would spare, and which can outweigh the bonds' own energies in a dense film or for a large molecule. At a metal, Y usually ends among several cations, of which M is only one and needn't be the nearest, so a film's different bonds can give much the same products. In a silicate X may have no second Si, so that the reaction there cuts no bridge between two Si. These reactions missed our thin check against measurements: the lowest energies of reaction were about 1.1 eV (530%) too low, the measured ones lay between our lowest and typical ones, and one of three orders was wrong. In small molecules all four functionals put such tops about 0.2 eV (15%) under CCSD(T)'s, so their agreement doesn't bound the error. A typical value is also unsure by about 0.2 eV (11 to 27%), from the choice of bonds. In films with a metal, a harder search moved values by up to 0.4 eV (about half their size), and a large molecule's typical ones by far more."], "members": [{"member": "H₂", "note": "M and X stay bonded.", "r²SCAN+rVV10": 0.95, "r²SCAN": 1.06, "rev-vdW-DF2": 1.0, "PBE0-D3(BJ)": 0.91}, {"member": "NH₃", "note": "M and X stay bonded.", "r²SCAN+rVV10": -0.29, "r²SCAN": 0.01, "rev-vdW-DF2": -0.14, "PBE0-D3(BJ)": -0.23}, {"member": "H₂O", "note": "Of the 6 bonds studied, the molecule splits at another bond first at 1. M and X stay bonded.", "r²SCAN+rVV10": -0.79, "r²SCAN": -0.57, "rev-vdW-DF2": -0.64, "PBE0-D3(BJ)": -0.65}, {"member": "CH₃OH", "r²SCAN+rVV10": -0.7, "r²SCAN": -0.22, "rev-vdW-DF2": -0.35, "PBE0-D3(BJ)": -0.56}, {"member": "H₂S", "note": "M and X stay bonded. The path's own end is only 0.15 eV under its top, so the way on to the products' lowest form may pass higher.", "r²SCAN+rVV10": -0.35, "r²SCAN": 0.06, "rev-vdW-DF2": -0.13, "PBE0-D3(BJ)": -0.37}, {"member": "HCl", "note": "Of the 6 bonds studied, the molecule splits at another bond first at 2 and falls apart with no barrier once it's put there at 1. The lowest start with no barrier lies about 0.4 eV under the free gas, in r²SCAN+rVV10. By the potential, the molecule splits at another bond first at 9 of 24 random bonds, so it may have easier ways to react."}, {"member": "HBr", "note": "Of the 6 bonds studied, the molecule falls apart with no barrier once it's put there at 2 and splits at another bond first at 2. The lowest start with no barrier lies about 0.3 eV under the free gas, in r²SCAN+rVV10. By the potential, the molecule splits at another bond first at 8 of 24 random bonds, so it may have easier ways to react."}], "agreement": {"margin": 0.1, "all methods": {"on_each_member's_sign": {"agree": 3, "disagree": 0, "too_close_to_tell": 2}, "on_each_pair's_order": {"agree": 8, "disagree": 0, "too_close_to_tell": 2}}, "r²SCAN against r²SCAN+rVV10": {"on_each_member's_sign": {"agree": 3, "disagree": 0, "too_close_to_tell": 2}, "on_each_pair's_order": {"agree": 8, "disagree": 0, "too_close_to_tell": 2}, "mean_difference": 0.304, "mean_absolute_difference_as_percent_of_the_mean_size": 49.4, "mean_absolute_difference_in_changes_between_members_as_percent_of_their_mean_size": 23.9}, "rev-vdW-DF2 against r²SCAN+rVV10": {"on_each_member's_sign": {"agree": 5, "disagree": 0}, "on_each_pair's_order": {"agree": 8, "disagree": 0, "too_close_to_tell": 2}, "mean_difference": 0.184, "mean_absolute_difference_as_percent_of_the_mean_size": 29.9, "mean_absolute_difference_in_changes_between_members_as_percent_of_their_mean_size": 17.2}, "PBE0-D3(BJ) against r²SCAN+rVV10": {"on_each_member's_sign": {"agree": 5, "disagree": 0}, "on_each_pair's_order": {"agree": 8, "disagree": 0, "too_close_to_tell": 2}, "mean_difference": 0.056, "mean_absolute_difference_as_percent_of_the_mean_size": 13.0, "mean_absolute_difference_in_changes_between_members_as_percent_of_their_mean_size": 13.4}}}, {"quantity": "the barrier at the bond with the lowest top, in eV", "methods_and_checks": ["Plane-wave PAW DFT in VASP 6.6.1, at Γ, in periodic amorphous cells with no surface, which a learned potential quenched or annealed and DFT relaxed. The learned potential PET-MAD searched the bonds, and r²SCAN+rVV10 repeated a few. The other methods are single points at its structures. A molecule H–Y splits across a bond M–X, to give M–Y and X–H. It reacts, with no second one to help it, and energies have no zero-point term. A top is a path's highest saddle, and its barrier counts from the lowest minimum found before it, inside the film. A lowest value is among the few bonds that DFT repeated, and a typical one is a mean over about three near the potential's median. Energies over the free gas include the strain of making room in a cell of fixed volume, which a surface would spare, and which can outweigh the bonds' own energies in a dense film or for a large molecule. At a metal, Y usually ends among several cations, of which M is only one and needn't be the nearest, so a film's different bonds can give much the same products. In a silicate X may have no second Si, so that the reaction there cuts no bridge between two Si. These reactions missed our thin check against measurements: the lowest energies of reaction were about 1.1 eV (530%) too low, the measured ones lay between our lowest and typical ones, and one of three orders was wrong. In small molecules all four functionals put such tops about 0.2 eV (15%) under CCSD(T)'s, so their agreement doesn't bound the error. A typical value is also unsure by about 0.2 eV (11 to 27%), from the choice of bonds. In films with a metal, a harder search moved values by up to 0.4 eV (about half their size), and a large molecule's typical ones by far more."], "members": [{"member": "H₂", "note": "M and X stay bonded.", "r²SCAN+rVV10": 1.01, "r²SCAN": 1.01, "rev-vdW-DF2": 1.0, "PBE0-D3(BJ)": 0.98}, {"member": "NH₃", "note": "M and X stay bonded.", "r²SCAN+rVV10": 0.43, "r²SCAN": 0.43, "rev-vdW-DF2": 0.46, "PBE0-D3(BJ)": 0.47}, {"member": "H₂O", "note": "Of the 6 bonds studied, the molecule splits at another bond first at 1. M and X stay bonded.", "r²SCAN+rVV10": 0.47, "r²SCAN": 0.47, "rev-vdW-DF2": 0.44, "PBE0-D3(BJ)": 0.48}, {"member": "CH₃OH", "r²SCAN+rVV10": 0.35, "r²SCAN": 0.36, "rev-vdW-DF2": 0.34, "PBE0-D3(BJ)": 0.41}, {"member": "H₂S", "note": "M and X stay bonded. The path's own end is only 0.15 eV under its top, so the way on to the products' lowest form may pass higher.", "r²SCAN+rVV10": 0.72, "r²SCAN": 0.72, "rev-vdW-DF2": 0.72, "PBE0-D3(BJ)": 0.74}, {"member": "HCl", "note": "Of the 6 bonds studied, the molecule splits at another bond first at 2 and falls apart with no barrier once it's put there at 1. By the potential, the molecule splits at another bond first at 9 of 24 random bonds, so it may have easier ways to react."}, {"member": "HBr", "note": "Of the 6 bonds studied, the molecule falls apart with no barrier once it's put there at 2 and splits at another bond first at 2. By the potential, the molecule splits at another bond first at 8 of 24 random bonds, so it may have easier ways to react."}], "agreement": {"margin": 0.1, "all methods": {"on_each_member's_sign": {"agree": 5, "disagree": 0}, "on_each_pair's_order": {"agree": 7, "disagree": 0, "too_close_to_tell": 3}}, "r²SCAN against r²SCAN+rVV10": {"on_each_member's_sign": {"agree": 5, "disagree": 0}, "on_each_pair's_order": {"agree": 8, "disagree": 0, "too_close_to_tell": 2}, "mean_difference": 0.002, "mean_absolute_difference_as_percent_of_the_mean_size": 0.3, "mean_absolute_difference_in_changes_between_members_as_percent_of_their_mean_size": 1.2}, "rev-vdW-DF2 against r²SCAN+rVV10": {"on_each_member's_sign": {"agree": 5, "disagree": 0}, "on_each_pair's_order": {"agree": 7, "disagree": 0, "too_close_to_tell": 3}, "mean_difference": -0.004, "mean_absolute_difference_as_percent_of_the_mean_size": 2.7, "mean_absolute_difference_in_changes_between_members_as_percent_of_their_mean_size": 8.1}, "PBE0-D3(BJ) against r²SCAN+rVV10": {"on_each_member's_sign": {"agree": 5, "disagree": 0}, "on_each_pair's_order": {"agree": 7, "disagree": 0, "too_close_to_tell": 3}, "mean_difference": 0.02, "mean_absolute_difference_as_percent_of_the_mean_size": 5.4, "mean_absolute_difference_in_changes_between_members_as_percent_of_their_mean_size": 13.0}}}, {"quantity": "the lowest energy of reaction, in eV", "methods_and_checks": ["Plane-wave PAW DFT in VASP 6.6.1, at Γ, in periodic amorphous cells with no surface, which a learned potential quenched or annealed and DFT relaxed. The learned potential PET-MAD searched the bonds, and r²SCAN+rVV10 repeated a few. The other methods are single points at its structures. A molecule H–Y splits across a bond M–X, to give M–Y and X–H. It reacts, with no second one to help it, and energies have no zero-point term. A top is a path's highest saddle, and its barrier counts from the lowest minimum found before it, inside the film. A lowest value is among the few bonds that DFT repeated, and a typical one is a mean over about three near the potential's median. Energies over the free gas include the strain of making room in a cell of fixed volume, which a surface would spare, and which can outweigh the bonds' own energies in a dense film or for a large molecule. At a metal, Y usually ends among several cations, of which M is only one and needn't be the nearest, so a film's different bonds can give much the same products. In a silicate X may have no second Si, so that the reaction there cuts no bridge between two Si. These reactions missed our thin check against measurements: the lowest energies of reaction were about 1.1 eV (530%) too low, the measured ones lay between our lowest and typical ones, and one of three orders was wrong. In small molecules all four functionals put such tops about 0.2 eV (15%) under CCSD(T)'s, so their agreement doesn't bound the error. A typical value is also unsure by about 0.2 eV (11 to 27%), from the choice of bonds. In films with a metal, a harder search moved values by up to 0.4 eV (about half their size), and a large molecule's typical ones by far more."], "members": [{"member": "H₂", "note": "M and X stay bonded.", "r²SCAN+rVV10": 0.17, "r²SCAN": 0.28, "rev-vdW-DF2": 0.23, "PBE0-D3(BJ)": 0.08}, {"member": "NH₃", "note": "M and X stay bonded.", "r²SCAN+rVV10": -1.11, "r²SCAN": -0.8, "rev-vdW-DF2": -0.84, "PBE0-D3(BJ)": -1.1}, {"member": "H₂O", "note": "M and X stay bonded.", "r²SCAN+rVV10": -1.78, "r²SCAN": -1.53, "rev-vdW-DF2": -1.53, "PBE0-D3(BJ)": -1.63}, {"member": "CH₃OH", "note": "M and X stay bonded.", "r²SCAN+rVV10": -1.5, "r²SCAN": -1.02, "rev-vdW-DF2": -1.2, "PBE0-D3(BJ)": -1.35}, {"member": "H₂S", "note": "M and X stay bonded.", "r²SCAN+rVV10": -1.15, "r²SCAN": -0.73, "rev-vdW-DF2": -0.87, "PBE0-D3(BJ)": -1.23}, {"member": "HCl", "note": "M and X stay bonded.", "r²SCAN+rVV10": -1.46, "r²SCAN": -1.11, "rev-vdW-DF2": -1.14, "PBE0-D3(BJ)": -1.44}, {"member": "HBr", "note": "M and X stay bonded.", "r²SCAN+rVV10": -1.38, "r²SCAN": -0.98, "rev-vdW-DF2": -1.06, "PBE0-D3(BJ)": -1.45}], "agreement": {"margin": 0.1, "all methods": {"on_each_member's_sign": {"agree": 6, "disagree": 0, "too_close_to_tell": 1}, "on_each_pair's_order": {"agree": 17, "disagree": 0, "too_close_to_tell": 4}}, "r²SCAN against r²SCAN+rVV10": {"on_each_member's_sign": {"agree": 7, "disagree": 0}, "on_each_pair's_order": {"agree": 17, "disagree": 0, "too_close_to_tell": 4}, "mean_difference": 0.331, "mean_absolute_difference_as_percent_of_the_mean_size": 27.1, "mean_absolute_difference_in_changes_between_members_as_percent_of_their_mean_size": 22.2}, "rev-vdW-DF2 against r²SCAN+rVV10": {"on_each_member's_sign": {"agree": 7, "disagree": 0}, "on_each_pair's_order": {"agree": 18, "disagree": 0, "too_close_to_tell": 3}, "mean_difference": 0.257, "mean_absolute_difference_as_percent_of_the_mean_size": 21.1, "mean_absolute_difference_in_changes_between_members_as_percent_of_their_mean_size": 13.7}, "PBE0-D3(BJ) against r²SCAN+rVV10": {"on_each_member's_sign": {"agree": 6, "disagree": 0, "too_close_to_tell": 1}, "on_each_pair's_order": {"agree": 17, "disagree": 0, "too_close_to_tell": 4}, "mean_difference": 0.0129, "mean_absolute_difference_as_percent_of_the_mean_size": 6.7, "mean_absolute_difference_in_changes_between_members_as_percent_of_their_mean_size": 18.3}}}, {"quantity": "a typical top over the free gas, in eV", "methods_and_checks": ["Plane-wave PAW DFT in VASP 6.6.1, at Γ, in periodic amorphous cells with no surface, which a learned potential quenched or annealed and DFT relaxed. The learned potential PET-MAD searched the bonds, and r²SCAN+rVV10 repeated a few. The other methods are single points at its structures. A molecule H–Y splits across a bond M–X, to give M–Y and X–H. It reacts, with no second one to help it, and energies have no zero-point term. A top is a path's highest saddle, and its barrier counts from the lowest minimum found before it, inside the film. A lowest value is among the few bonds that DFT repeated, and a typical one is a mean over about three near the potential's median. Energies over the free gas include the strain of making room in a cell of fixed volume, which a surface would spare, and which can outweigh the bonds' own energies in a dense film or for a large molecule. At a metal, Y usually ends among several cations, of which M is only one and needn't be the nearest, so a film's different bonds can give much the same products. In a silicate X may have no second Si, so that the reaction there cuts no bridge between two Si. These reactions missed our thin check against measurements: the lowest energies of reaction were about 1.1 eV (530%) too low, the measured ones lay between our lowest and typical ones, and one of three orders was wrong. In small molecules all four functionals put such tops about 0.2 eV (15%) under CCSD(T)'s, so their agreement doesn't bound the error. A typical value is also unsure by about 0.2 eV (11 to 27%), from the choice of bonds. In films with a metal, a harder search moved values by up to 0.4 eV (about half their size), and a large molecule's typical ones by far more."], "members": [{"member": "H₂", "note": "It's over 3 bonds. M and X stay bonded at 3 of them.", "r²SCAN+rVV10": 1.86, "r²SCAN": 1.99, "rev-vdW-DF2": 1.93, "PBE0-D3(BJ)": 1.77}, {"member": "NH₃", "note": "It's over 3 bonds. M and X stay bonded at 3 of them.", "r²SCAN+rVV10": 1.33, "r²SCAN": 1.66, "rev-vdW-DF2": 1.45, "PBE0-D3(BJ)": 1.38}, {"member": "H₂O", "note": "It's over 3 bonds. The potential found a path of this reaction's own at only 15 of 24 random bonds. M and X stay bonded at 3 of them.", "r²SCAN+rVV10": 0.27, "r²SCAN": 0.52, "rev-vdW-DF2": 0.44, "PBE0-D3(BJ)": 0.43}, {"member": "CH₃OH", "note": "It's over 3 bonds. M and X stay bonded at 3 of them.", "r²SCAN+rVV10": 1.35, "r²SCAN": 1.86, "rev-vdW-DF2": 1.55, "PBE0-D3(BJ)": 1.53}, {"member": "H₂S", "note": "It's over 3 bonds. The potential found a path of this reaction's own at only 12 of 24 random bonds. M and X stay bonded at 3 of them. A doubt at one of them: With the gas taken from the path's start, the film relaxes to a form 0.23 eV over its first, so energies over the bare film may be too high by as much, and the barrier off by as much.", "r²SCAN+rVV10": 1.55, "r²SCAN": 1.98, "rev-vdW-DF2": 1.67, "PBE0-D3(BJ)": 1.49}, {"member": "HCl", "note": "It's over 2 bonds. The potential found a path of this reaction's own at only 7 of 24 random bonds. Of the 3 typical bonds studied, the molecule splits at another bond first at 1. M and X stay bonded at 2 of them.", "r²SCAN+rVV10": 0.71, "r²SCAN": 1.06, "rev-vdW-DF2": 0.86, "PBE0-D3(BJ)": 0.75}, {"member": "HBr", "note": "Of the 3 typical bonds studied, the molecule falls apart with no barrier once it's put there at 1 and splits at another bond first at 1."}], "agreement": {"margin": 0.1, "all methods": {"on_each_member's_sign": {"agree": 6, "disagree": 0}, "on_each_pair's_order": {"agree": 12, "disagree": 0, "too_close_to_tell": 3}}, "r²SCAN against r²SCAN+rVV10": {"on_each_member's_sign": {"agree": 6, "disagree": 0}, "on_each_pair's_order": {"agree": 13, "disagree": 0, "too_close_to_tell": 2}, "mean_difference": 0.333, "mean_absolute_difference_as_percent_of_the_mean_size": 28.3, "mean_absolute_difference_in_changes_between_members_as_percent_of_their_mean_size": 23.5}, "rev-vdW-DF2 against r²SCAN+rVV10": {"on_each_member's_sign": {"agree": 6, "disagree": 0}, "on_each_pair's_order": {"agree": 14, "disagree": 0, "too_close_to_tell": 1}, "mean_difference": 0.138, "mean_absolute_difference_as_percent_of_the_mean_size": 11.7, "mean_absolute_difference_in_changes_between_members_as_percent_of_their_mean_size": 7.9}, "PBE0-D3(BJ) against r²SCAN+rVV10": {"on_each_member's_sign": {"agree": 6, "disagree": 0}, "on_each_pair's_order": {"agree": 13, "disagree": 0, "too_close_to_tell": 2}, "mean_difference": 0.0467, "mean_absolute_difference_as_percent_of_the_mean_size": 8.2, "mean_absolute_difference_in_changes_between_members_as_percent_of_their_mean_size": 19.3}}}, {"quantity": "a typical energy of reaction, in eV", "methods_and_checks": ["Plane-wave PAW DFT in VASP 6.6.1, at Γ, in periodic amorphous cells with no surface, which a learned potential quenched or annealed and DFT relaxed. The learned potential PET-MAD searched the bonds, and r²SCAN+rVV10 repeated a few. The other methods are single points at its structures. A molecule H–Y splits across a bond M–X, to give M–Y and X–H. It reacts, with no second one to help it, and energies have no zero-point term. A top is a path's highest saddle, and its barrier counts from the lowest minimum found before it, inside the film. A lowest value is among the few bonds that DFT repeated, and a typical one is a mean over about three near the potential's median. Energies over the free gas include the strain of making room in a cell of fixed volume, which a surface would spare, and which can outweigh the bonds' own energies in a dense film or for a large molecule. At a metal, Y usually ends among several cations, of which M is only one and needn't be the nearest, so a film's different bonds can give much the same products. In a silicate X may have no second Si, so that the reaction there cuts no bridge between two Si. These reactions missed our thin check against measurements: the lowest energies of reaction were about 1.1 eV (530%) too low, the measured ones lay between our lowest and typical ones, and one of three orders was wrong. In small molecules all four functionals put such tops about 0.2 eV (15%) under CCSD(T)'s, so their agreement doesn't bound the error. A typical value is also unsure by about 0.2 eV (11 to 27%), from the choice of bonds. In films with a metal, a harder search moved values by up to 0.4 eV (about half their size), and a large molecule's typical ones by far more."], "members": [{"member": "H₂", "note": "It's over 3 bonds. M and X stay bonded at 3 of them.", "r²SCAN+rVV10": 1.34, "r²SCAN": 1.47, "rev-vdW-DF2": 1.4, "PBE0-D3(BJ)": 1.24}, {"member": "NH₃", "note": "It's over 3 bonds. M and X stay bonded at 3 of them.", "r²SCAN+rVV10": 0.76, "r²SCAN": 1.09, "rev-vdW-DF2": 0.95, "PBE0-D3(BJ)": 0.78}, {"member": "H₂O", "note": "It's over 3 bonds. The potential found a path of this reaction's own at only 15 of 24 random bonds. M and X stay bonded at 3 of them.", "r²SCAN+rVV10": -0.2, "r²SCAN": 0.04, "rev-vdW-DF2": 0.0, "PBE0-D3(BJ)": -0.06}, {"member": "CH₃OH", "note": "It's over 3 bonds. M and X stay bonded at 3 of them.", "r²SCAN+rVV10": 0.61, "r²SCAN": 1.12, "rev-vdW-DF2": 0.83, "PBE0-D3(BJ)": 0.79}, {"member": "H₂S", "note": "It's over 3 bonds. The potential found a path of this reaction's own at only 12 of 24 random bonds. M and X stay bonded at 3 of them. A doubt at one of them: With the gas taken from the path's start, the film relaxes to a form 0.23 eV over its first, so energies over the bare film may be too high by as much, and the barrier off by as much.", "r²SCAN+rVV10": 0.78, "r²SCAN": 1.21, "rev-vdW-DF2": 0.93, "PBE0-D3(BJ)": 0.64}, {"member": "HCl", "note": "It's over 3 bonds. The potential found a path of this reaction's own at only 7 of 24 random bonds. M and X stay bonded at 3 of them.", "r²SCAN+rVV10": 0.51, "r²SCAN": 0.86, "rev-vdW-DF2": 0.67, "PBE0-D3(BJ)": 0.54}, {"member": "HBr", "note": "It's over 3 bonds. The potential found a path of this reaction's own at only 13 of 24 random bonds. M and X stay bonded at 2 of them.", "r²SCAN+rVV10": 0.84, "r²SCAN": 1.26, "rev-vdW-DF2": 0.96, "PBE0-D3(BJ)": 0.77}], "agreement": {"margin": 0.1, "all methods": {"on_each_member's_sign": {"agree": 6, "disagree": 0, "too_close_to_tell": 1}, "on_each_pair's_order": {"agree": 13, "disagree": 2, "too_close_to_tell": 6}}, "r²SCAN against r²SCAN+rVV10": {"on_each_member's_sign": {"agree": 6, "disagree": 0, "too_close_to_tell": 1}, "on_each_pair's_order": {"agree": 15, "disagree": 0, "too_close_to_tell": 6}, "mean_difference": 0.344, "mean_absolute_difference_as_percent_of_the_mean_size": 47.8, "mean_absolute_difference_in_changes_between_members_as_percent_of_their_mean_size": 29.5}, "rev-vdW-DF2 against r²SCAN+rVV10": {"on_each_member's_sign": {"agree": 6, "disagree": 0, "too_close_to_tell": 1}, "on_each_pair's_order": {"agree": 16, "disagree": 0, "too_close_to_tell": 5}, "mean_difference": 0.157, "mean_absolute_difference_as_percent_of_the_mean_size": 21.8, "mean_absolute_difference_in_changes_between_members_as_percent_of_their_mean_size": 12.5}, "PBE0-D3(BJ) against r²SCAN+rVV10": {"on_each_member's_sign": {"agree": 6, "disagree": 0, "too_close_to_tell": 1}, "on_each_pair's_order": {"agree": 13, "disagree": 1, "too_close_to_tell": 7}, "mean_difference": 0.00857, "mean_absolute_difference_as_percent_of_the_mean_size": 13.5, "mean_absolute_difference_in_changes_between_members_as_percent_of_their_mean_size": 28.3}}}]}